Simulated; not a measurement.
{"formula": "SrCa3Mn3TiO12", "space_group": "Amm2", "property": "magnetic ground state among collinear orders", "method": {"name": "r²SCAN+U (U = 1.7 eV on Mn and 1.4 eV on Ti)", "program": "dft", "known_error": "On oxides and halides with a U in our tests, it told rightly whether a magnet has a net moment or is an antiferromagnet in 158 of 184, missed measured ordered moments by 0.3 μB on average, and gave an order to 10 of 11 that really have none. Its competing phases and elements may have used any of our builds. Put on one zero, their energies agreed within 0.13 meV per atom in nine of ten, but about one magnetic run in fifty ended in another state."}, "notes": ["The moments are spins alone, and a site's is that within a sphere whose radius is about 0.4 of its atom's shortest bond.", "A label such as Mn1 counts that element's sites, in the structure's order.", "In our tests on oxides, the gap in r²SCAN with a U missed measured ones by 0.5 eV on average, and was about as often too wide as too narrow."], "caution": "Some of these results are doubtful; see the notes after them.", "structure": {"cell": {"a": 3.781, "b": 10.675, "c": 10.683}, "sites": [["Sr", "2a", 0, 0, 0.0005], ["Ca", "2a", 0, 0, 0.4938], ["Ca", "4d", 0, 0.2461, 0.2489], ["Mn", "2b", 0.5, 0, 0.2501], ["Mn", "4e", 0.5, 0.2485, 0.4983], ["Ti", "2b", 0.5, 0, 0.7458], ["O", "2a", 0, 0, 0.2528], ["O", "2a", 0, 0, 0.7471], ["O", "4d", 0, 0.2462, 0.4987], ["O", "4e", 0.5, 0.1236, 0.3744], ["O", "4e", 0.5, 0.1265, 0.6204], ["O", "4e", 0.5, 0.1278, 0.1275], ["O", "4e", 0.5, 0.1298, 0.8741]], "relaxed_in": "r²SCAN+U (U = 1.7 eV on Mn and 1.4 eV on Ti)", "starting_structure": "a calculated one from the Materials Project"}, "values": {"magnetic_order": "antiferromagnetic", "kind_of_order_is_decided_in_this_method": true, "net_moment_μB_per_formula_unit": 0.0, "site_moments_μB": {"Mn1": [2.49, -2.49], "Mn2": [2.46, -2.46]}, "list_of_orders": [{"order": "the ground state's order (spins opposed in all of the Mn1–Mn2 pairs at 3.76 Å, all of the Mn1–Mn1 pairs at 3.79 Å, all of the Mn2–Mn2 pairs at 3.79 Å and all of the Mn1–Mn2 pairs at 3.81 Å)", "energy_meV_per_magnetic_atom": -53}, {"order": "spins opposed in all of the Mn1–Mn2 pairs at 3.76 Å, all of the Mn1–Mn1 pairs at 3.79 Å, all of the Mn2–Mn2 pairs at 3.79 Å and none of the Mn1–Mn2 pairs at 3.81 Å", "energy_meV_per_magnetic_atom": -47}, {"order": "spins opposed in none of the Mn1–Mn2 pairs at 3.76 Å, all of the Mn1–Mn1 pairs at 3.79 Å, all of the Mn2–Mn2 pairs at 3.79 Å and all of the Mn1–Mn2 pairs at 3.81 Å", "energy_meV_per_magnetic_atom": -45}, {"order": "parallel spins", "energy_meV_per_magnetic_atom": 0}]}, "ground_state": {"method": "r²SCAN+U", "program": "dft", "energy_above_hull_meV_per_atom": 55}, "notes_on_the_results": {"notes": ["By their coarse meshes of k-points, the list's energies can be several meV off.", "Spins are opposed in all of the Mn1–Mn2 pairs at 3.75 Å and in all of the Mn1–Mn1 pairs at 3.78 Å. The pairs that O bridges at over 140° are Mn–O–Mn at 3.75 to 3.80 Å (178 to 180°), all opposed.", "This is the lowest state found from 16 collinear starts. The list's distances and energies, per Mn, are from rougher runs with fewer k-points, on the structure relaxed from parallel spins. With the two compared states relaxed and with the full k-points, this state lies 63 meV per Mn below parallel spins. The list leaves out further states, from −36 up. In the list, the state at 0 is a metal."]}}